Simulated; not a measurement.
{"formula": "Rb2Be2Si2O7", "space_group": "Pnn2", "property": "Seebeck coefficient against doping and temperature", "of": {"carriers": "electrons"}, "method": {"name": "Boltzmann equation at a constant relaxation time, on HSE06's bands with spin–orbit coupling, as our own script fitted them to its levels and r²SCAN's", "program": "The DFT code and BoltzTraP2 26.3.1", "known_error": "In our only tests with gaps over 1 eV in r²SCAN, on three oxides and TiCoSb, whose gaps reach 2.2 eV, it fell short of all 14 measured coefficients, typically by a third. Our checks add no k-points between the lines that a note describes, so a value can occasionally be off by several times what they show, above all where many bands cross near an edge, as in a supercell."}, "notes": ["Each mass is that of one parabolic band with as many electrons and the same conductivity or Seebeck coefficient.", "The values without an axis are for grains of all orientations side by side.", "While one sign of carrier conducts, the coefficient depends on how the relaxation time changes with energy, and not on its length. The second set of values has scattering in proportion to the density of states, which in doped crystals missed measurements by more, nearly always falling short, and sometimes had the wrong sign.", "The highest power factor is sought among the dopings of 10¹⁷ to 10²¹ per cm³ that give the coefficient the carriers' own sign, and leave the Fermi level within 0.5 eV of the gap.", "Doping only moves the Fermi level in the static crystal's bands, which is crude at 10²¹ per cm³. Phonon drag and polarons are left out, and whether the crystal can be so doped or so heated isn't calculated.", "The remaining notes are on the crystal's structure and ground state.", "The gap in r²SCAN is typically 20 to 30% too narrow, by our tests."], "values": {"net_doping_per_cm3": [1e+18, 1e+19, 1e+20, 1e+21], "seebeck_coefficient_microvolt_per_K": {"300 K": [-402, -211, -67, null], "600 K": [-492, -296, -122, null], "900 K": [-545, -348, -164, null]}, "seebeck_coefficient_with_scattering_by_density_of_states_microvolt_per_K": {"300 K": [-357, -171, -45, null], "600 K": [-445, -252, -87, null], "900 K": [-497, -301, -123, null]}, "seebeck_coefficient_by_axis_microvolt_per_K": {"a": {"300 K": [-402, -211, -67, null], "600 K": [-492, -296, -122, null], "900 K": [-545, -348, -164, null]}, "b": {"300 K": [null, null, -68, null], "600 K": [null, null, -122, null], "900 K": [-545, -348, -164, null]}, "c": {"300 K": [null, null, -67, null], "600 K": [null, null, -122, null], "900 K": [-545, -348, -164, null]}}, "conductivity_over_relaxation_time_1e18_per_ohm_m_s": {"300 K": [null, null, 5.5, null], "600 K": [0.056, 0.56, 5.4, null], "900 K": [0.054, 0.54, 5.3, null]}, "conductivity_over_relaxation_time_by_axis_1e18_per_ohm_m_s": {"a": {"300 K": [0.054, 0.53, 5.2, null], "600 K": [0.053, 0.52, 5.1, null], "900 K": [0.051, 0.51, 5.0, null]}, "b": {"300 K": [null, null, 6.1, null], "600 K": [null, null, 6.0, null], "900 K": [0.06, 0.6, 5.8, null]}, "c": {"300 K": [null, null, 5.3, null], "600 K": [null, null, 5.2, null], "900 K": [0.052, 0.52, 5.1, null]}}, "fermi_level_above_the_conduction_band_bottom_eV": {"300 K": [-0.05, 0.01, 0.15, null], "600 K": [-0.17, -0.04, 0.14, null], "900 K": [-0.3, -0.11, 0.12, null]}, "conductivity_mass_in_electron_masses": {"300 K": [null, null, 0.51, null], "600 K": [0.51, 0.51, 0.52, null], "900 K": [0.52, 0.52, 0.53, null]}, "seebeck_mass_in_electron_masses": {"300 K": [0.49, 0.49, 0.5, null], "600 K": [0.49, 0.49, 0.5, null], "900 K": [0.5, 0.5, 0.5, null]}, "highest_power_factor_over_relaxation_time_1e10_W_per_m_K2_s": {"300 K": null, "600 K": 8.1, "900 K": 15}, "doping_at_that_power_factor_per_cm3": {"300 K": null, "600 K": 8e+19, "900 K": 2e+20}, "seebeck_coefficient_at_that_power_factor_microvolt_per_K": {"300 K": null, "600 K": -134, "900 K": -133}, "gap_of_these_bands_eV": 6.23}, "structure": {"cell": {"a": 5.146, "b": 8.307, "c": 8.917}, "sites": [["Rb", "2a", 0, 0, 0], ["Rb", "2b", 0, 0.5, 0.0518], ["Be", "4c", 0.0026, 0.257, 0.6869], ["Si", "4c", 0.0022, 0.1976, 0.3561], ["O", "2a", 0, 0, 0.3665], ["O", "4c", 0.0765, 0.2634, 0.5208], ["O", "4c", 0.215, 0.2461, 0.8064], ["O", "4c", 0.2166, 0.2499, 0.2334]], "relaxed_in": "r²SCAN", "starting_structure": "a calculated one from the Materials Project"}, "ground_state": {"method": "r²SCAN", "program": "dft", "energy_above_hull_meV_per_atom": 2, "magnetic_order": "none"}, "notes_on_the_results": {"notes": ["The bands are r²SCAN's, corrected by a fit to HSE06's own levels at 38 k-points. Near the edges the fit misses a point that is left out of it by about 2 meV, on average.", "The bands have a gap of 6.23 eV, against a gap of 5.10 eV in r²SCAN with spin–orbit coupling.", "Within 0.3 eV of their bottom, the conduction bands have minima at Γ (one valley).", "The sums count the calculated bands' states within 1.2 eV of the band edges, with BoltzTraP2's limit on the Fermi function's argument (fd._FD_XMAX) set to 60. For the second set, our script finds the mean squared velocity at each energy in bins of 0.005 meV, on up to eight randomly shifted k-meshes.", "BoltzTraP2 interpolated the bands from 233 k-points that symmetry leaves distinct, and misses further points near the edges by about 1 meV. The crystal's lattice planes lie up to 8.9 Å apart, so each k-point near a band edge was put on a line of 12 across the zone, at right angles to those planes. As a check, the sums were repeated with lines of half as many, and with a Fourier series that is smoother from one line to the next, each time with other random shifts. That changes the given tables of Seebeck coefficients and conductivities by 5% or less, with a coefficient's size taken as at least 86 μV/K and at most 500. Any that it changes by over 5%, or doesn't give, is null, as is an axis's coefficient wherever its conductivity is. So is any mass or power factor that rests on one, or itself changes by over 10%, or whose best doping isn't settled.", "A Seebeck coefficient is also null where the Fermi level would lie over 0.5 eV beyond the gap, which wasn't calculated."]}, "run_times": {"this_property": ["r²SCAN+SOC single point with band energies, 4 runs (26 atoms, 24 k-points): from 35 s (bands at 8 k-points) to 1.7 min (bands at 45 k-points) on 16 vCPUs (Intel Xeon), summing to 3.8 min.", "Gaussian-process model of a hybrid's correction to the bands, 3 runs: 1 s each on 4 vCPUs (AMD EPYC), summing to 3 s.", "HSE06+SOC single point with band energies, 2 runs (26 atoms, 12 k-points, light settings): 69 s (bands at 12 k-points) and 95 s (bands at 18 k-points) on 32 vCPUs (AMD EPYC).", "r²SCAN+SOC single point with band energies, 2 runs (26 atoms, 24 k-points): 2.0 min (bands at 81 k-points) and 3.1 min (bands at 80 k-points) on 16 vCPUs (Intel Xeon).", "BoltzTraP2, band interpolation and Boltzmann transport, 3 runs (26 atoms, 32 bands): from 43 s (159 irreducible k-points) to 49 s (233 irreducible k-points) on 4 vCPUs (Intel Xeon), summing to 2.3 min.", "BoltzTraP2, band interpolation and search for valleys (26 atoms, 32 bands, 78 irreducible k-points): 3 s on 4 vCPUs (Intel Xeon).", "Together these used 4.0 vCPU-hours."]}}